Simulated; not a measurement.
{"formula": "Mn2CrTaO6", "space_group": "R3", "property": "band gap and magnetic moments under pressure", "method": {"name": "r²SCAN+U (U = 1.7 eV on Mn and 1 eV on Cr), from cells of slightly less and more volume with the shape and atoms relaxed, at 0 K", "program": "dft", "known_error": "In our tests of r²SCAN on nine mostly stiff crystals without moments, the gap's dE/d ln V was on average 1.0 eV from the measured one and its dE/dP 7 meV per GPa, though a soft crystal's error per GPa can be many times that, and those tests say nothing of a magnet's slopes."}, "notes": ["The slopes leave out spin–orbit coupling, which can change them.", "The remaining notes are on the crystal's structure and ground state.", "In our tests on oxides, the gap in r²SCAN with a U missed measured ones by 0.5 eV on average, and was about as often too wide as too narrow.", "r²SCAN+U can choose the wrong magnetic order, or give one to a crystal that really has none."], "structure": {"cell": {"a": 5.252, "c": 13.742}, "sites": [["Mn", "3a", 0, 0, 0], ["Mn", "3a", 0, 0, 0.493], ["Cr", "3a", 0, 0, 0.7157], ["Ta", "3a", 0, 0, 0.2176], ["O", "9b", 0.0571, 0.3426, 0.2915], ["O", "9b", 0.0588, 0.7135, 0.7915]], "relaxed_in": "r²SCAN+U (U = 1.7 eV on Mn and 1 eV on Cr)", "starting_structure": "a calculated one from the Alexandria database"}, "values": {"gap_slope_with_pressure_meV_per_GPa": 11.0, "gap_slope_with_log_volume_eV": -2.17, "least_direct_gap_slope_with_log_volume_eV": -2.17, "log_moment_slope_with_log_volume": 0.15, "hydrostatic_bulk_modulus_GPa": 197}, "ground_state": {"method": "r²SCAN+U", "program": "dft", "energy_above_hull_meV_per_atom": 44, "band_gap_eV": 2.77, "band_gap_with_spin_orbit_eV": 2.7, "magnetic_order": "antiferromagnetic"}, "notes_on_the_results": {"notes": ["With 2% less and more volume (steps of 0.02 in ln V), and the shape and atoms relaxed, in the same magnetic order, the pressure changes by +4.12 and −3.78 GPa, which is a bulk modulus of 197 GPa. Each 1% of volume changes a by 0.27% and c by 0.47%.", "The r²SCAN+U gap changes by +40 meV when squeezed and by −47 meV when stretched, so dE/d ln V is −2.17 eV and dE/dP is 11.0 meV per GPa.", "The gap stays direct, so the least direct gap has nearly the same slope.", "The integral of the spin density's size, which is 1.27 μB per atom, changes by −0.30% when squeezed and by +0.30% when stretched, so d ln m/d ln V is 0.15."]}, "run_times": {"this_property": ["r²SCAN+U relaxation in a fixed cell, 5 runs (20 atoms, 196 k-points, spin-polarised): from 31 s (3 steps) to 56 s (7 steps) on 16 vCPUs (AMD EPYC), summing to 3.4 min.", "r²SCAN+U single point with band energies, 3 runs (20 atoms, 196 k-points, spin-polarised): from 15 s (bands at 30 k-points) to 27 s (bands at 36 k-points) on 16 vCPUs (AMD EPYC), summing to 59 s.", "Together these used 70 vCPU-minutes."]}}